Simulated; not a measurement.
{"formula": "La6BiSe3S2", "space_group": "C2/m", "property": "orbital make-up of the electronic states", "method": {"name": "r²SCAN+rVV10, with Löwdin's projections of the states", "program": "our DFT code", "known_error": "In our tests on 61 crystals, our DFT code and VASP agreed within 0.05 eV on a centre and 1 point on a share nine times in ten, but another choice of orbitals often changes a share by 10 to 60% of itself, and typically moves a centre by 0.1 eV, or by 0.3 for an early metal's d and 0.7 for a metal's p."}, "notes": ["Our DFT code projects the states on free atoms' orbitals, made orthogonal by Löwdin's method, and our own script averages over energy, so counts and shares are approximate.", "A shell's centre is the mean energy of the middle 80% of its filled states, over all its element's atoms, and its marks are the means around their 10% and 90% points. Its count includes its share of the bonds, so a formally empty shell has one too.", "Energies are from the Fermi level, and states are counted down to −12 eV, or −17 for La 5d, Bi 6s, Bi 6p, Se 4p and S 3p. A shell may have gaps between its marks, so its centre is a mean and needn't be a level. Weight in a distant band can pull a mark far out, and the centre too.", "Densities of states are of both spins, and are converged to about 5%, except beside narrow peaks and in dips. Those at the Fermi level are averaged over about 0.1 eV, so beside a steep edge they take in its tail.", "The rest of the states lies in shells that aren't named, such as most elements' outer s, or in no orbital, as between the atoms. Most metals' empty p shells aren't projected on, so their neighbours' counts and shares take in part of that weight.", "The d shell of La is wide enough to take in part of the neighbours' states, so its weight in the filled states and at the Fermi level can be too high.", "The f shell of La is empty in the free atom, so its count is mixed in from other states, and its weight in the filled states and at the Fermi level depends much on the projection.", "These states are calculated without spin–orbit coupling, which would split Bi 6p and Se 4p."], "structure": {"cell": {"a": 18.817, "b": 4.322, "c": 8.651, "beta": 103.33}, "sites": [["La", "4i", 0.1707, 0, 0.5754], ["La", "4i", 0.1732, 0, 0.0993], ["La", "4i", 0.4935, 0, 0.7325], ["Bi", "2a", 0, 0, 0], ["Se", "2c", 0, 0, 0.5], ["Se", "4i", 0.3376, 0, 0.1684], ["S", "4i", 0.3314, 0, 0.6641]], "relaxed_in": "r²SCAN+rVV10", "starting_structure": "a calculated one from the Alexandria database"}, "values": {"filled_shells": {"La 5d": {"electrons_per_atom": 2.1, "centre_eV": null, "lower_mark_eV": null, "upper_mark_eV": -0.3}, "La 4f": {"electrons_per_atom": 0.2, "centre_eV": -2.23, "lower_mark_eV": -4.7, "upper_mark_eV": -0.1}, "Bi 6s": {"electrons_per_atom": 1.5, "centre_eV": -10.95, "lower_mark_eV": -11.0, "upper_mark_eV": -10.8}, "Bi 6p": {"electrons_per_atom": 3.6, "centre_eV": -2.38, "lower_mark_eV": -3.5, "upper_mark_eV": -1.7}, "Se 4p": {"electrons_per_atom": 4.5, "centre_eV": -4.35, "lower_mark_eV": -5.1, "upper_mark_eV": -3.6}, "S 3p": {"electrons_per_atom": 4.5, "centre_eV": -4.67, "lower_mark_eV": -5.3, "upper_mark_eV": -4.0}}, "states_at_the_fermi_level_per_eV_per_atom": 0.55, "mean_states_per_eV_per_atom_in_ranges_from_the_fermi_level": {"−1.5 to 0 eV": 0.28, "−0.3 to 0 eV": 0.43, "0 to 0.3 eV": 0.61, "0 to 1.5 eV": 1.3}, "shares_at_the_fermi_level_percent": {"La 5d": 71, "La 4f": 17, "Se 4p": 3, "Bi 6p": 2, "S 3p": 2, "the rest": 6}, "states_at_the_fermi_level_per_eV_per_atom_of_its_element": {"La 5d": 0.77, "La 4f": 0.19, "Bi 6s": 0.002, "Bi 6p": 0.12, "Se 4p": 0.062, "S 3p": 0.057}}, "ground_state": {"method": "r²SCAN+rVV10", "program": "our DFT code", "energy_above_hull_meV_per_atom": 48, "magnetic_order": "none"}, "notes_on_the_results": {"notes": ["Part of La 5d lies far down, among the s bands, which pull its lower mark down to −9.0 eV, and can pull its centre too, which comes out at −3.16 eV, so neither is given as a value.", "Within 1.5 eV of the Fermi level the density of states, per eV and atom and averaged over about 0.1 eV, is highest (5.81) at the upper end of that range. Within 1.5 eV of the Fermi level it is lowest (0.083) at the lower end of that range."]}, "run_times": {"this_property": ["Our DFT code, r²SCAN+rVV10 single point with density of states (12 atoms, 405 k-points, 2,048-point k-mesh for the density of states): 2.0 min on 16 vCPUs (AMD EPYC)."]}}